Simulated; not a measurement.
{"formula": "Lu2Si2O7", "space_group": "C2/m", "property": "core-level binding energy in X-ray photoemission", "of": {"line": "O 1s"}, "method": {"name": "HSE06 without the valence electrons' spin–orbit coupling, with a core electron taken out of one atom in a supercell of 55 atoms, and the valence electrons relaxed (ΔSCF)", "program": "dft", "known_error": "In our tests without moments, this calculation in HSE06 missed 25 measured lines of B to Ti by 0.45 eV on average, mostly on the low side."}, "notes": ["The hole leaves the supercell charged. The DFT code adds 0.75 eV for its periodic images, with the electrons' permittivity of 3.0 to 3.2 that it gives in r²SCAN.", "Counted from the valence band's top, an energy tells as much of that top as of the atom's charge, and a spectrum that is counted from the Fermi level would lie higher.", "The sites of O are numbered as the structure lists them, and a value without a site is the mean over its atoms.", "The energies are the calculation's own, with no measured line to set their scale. In the supercell, the DFT code's search for a lower state of the electrons was off. Satellites, vibrations and surfaces are left out.", "The remaining notes are on the crystal's structure and ground state.", "The gap in r²SCAN is typically 20 to 30% too narrow, by our tests."], "values": {"binding_energy_from_the_valence_band_top_eV": 527.14, "binding_energy_from_the_valence_band_top_by_site_eV": {"O1": 527.82, "O2": 526.98, "O3": 527.04}, "counted_from": "the valence band's top"}, "structure": {"cell": {"a": 6.758, "b": 8.831, "c": 4.727, "beta": 102.09}, "sites": [["Lu", "4g", 0, 0.3076, 0], ["Si", "4i", 0.22, 0, 0.4113], ["O", "2c", 0, 0, 0.5], ["O", "4i", 0.3846, 0, 0.7153], ["O", "8j", 0.2362, 0.1515, 0.2197]], "relaxed_in": "r²SCAN", "starting_structure": "a measured one from the Crystallography Open Database"}, "ground_state": {"method": "r²SCAN", "program": "dft", "energy_above_hull_meV_per_atom": 0, "magnetic_order": "none"}, "notes_on_the_results": {"notes": ["The same calculation in plain r²SCAN gives a mean of 528.72 eV. Part of that difference is the core's own, and alike in all of the element's crystals."]}, "run_times": {"this_property": ["HSE06 single point (11 atoms, 30 k-points): 11 s on 16 vCPUs (AMD EPYC).", "r²SCAN DFPT permittivity and Born charges with their ground state (11 atoms, 75 k-points, 75-point k-mesh for the density and further k-points of its own for the field's response): 10 s on 16 vCPUs (AMD EPYC).", "pydefect, image-charge correction: 2 s on 4 vCPUs (Intel Xeon).", "HSE06 ΔSCF core-level binding energy from a ground state and a spin-polarised core-hole run, 3 runs (55 atoms, 6 k-points): 10 to 16 min each on 16 vCPUs (AMD EPYC), summing to 39 min.", "r²SCAN single point (11 atoms, 30 k-points): 7 s on 4 vCPUs (AMD EPYC).", "r²SCAN ΔSCF core-level binding energy from a ground state and a spin-polarised core-hole run, 3 runs (55 atoms, 6 k-points): 39 to 73 s each on 16 vCPUs (AMD EPYC), summing to 2.8 min.", "Together these used 11 vCPU-hours."]}}